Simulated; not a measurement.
{"formula": "Hf3Fe2Au", "space_group": "P4/mmm", "property": "plasma frequency and Fermi velocity", "method": {"name": "r²SCAN", "program": "The DFT code and BoltzTraP2 26.3.1", "known_error": "In our tests on 28 metals, its plasma frequencies missed the measured ones by 13% in the median and were mostly too high, most of all in the magnets Fe and FeSn, at 1.7 and 2.6 times the measured."}, "notes": ["BoltzTraP2 interpolated the bands from 264 irreducible k-points. The sums over the Fermi surface are at 300 K, without spin–orbit coupling. The plasma frequency is Drude's, unscreened. All electrons are taken to have one mean free path λ, which isn't calculated. Correlations that make electrons heavier are left out.", "These are the figures of the magnetic order that is given, and can change much with that order.", "The remaining notes are on the crystal's structure and ground state.", "r²SCAN puts the magnetic metals Cr, Fe and Co too low in energy beside many of their compounds, so one that has been made can seem unstable, most of all where that element is among its competing phases.", "r²SCAN can give a metal moments that are too large, or that the real one lacks, and can choose the wrong order."], "structure": {"cell": {"a": 3.197, "c": 10.014}, "sites": [["Hf", "1a", 0, 0, 0], ["Hf", "2g", 0, 0, 0.3098], ["Fe", "2h", 0.5, 0.5, 0.1622], ["Au", "1d", 0.5, 0.5, 0.5]], "relaxed_in": "r²SCAN", "starting_structure": "a calculated one from the Alexandria database"}, "values": {"plasma_frequency_eV": 3.98, "rms_fermi_velocity_1e5_m_per_s": 4.49, "resistivity_times_mean_free_path_1e-16_ohm_m2": 15.3, "lowest_plasma_frequency_eV": 1.59, "highest_plasma_frequency_eV": 4.75, "resistivity_times_mean_free_path_along_best_axis_1e-16_ohm_m2": 10.9, "resistivity_times_mean_free_path_along_worst_axis_1e-16_ohm_m2": 81.0}, "ground_state": {"method": "r²SCAN", "program": "dft", "energy_above_hull_meV_per_atom": 91, "magnetic_order": "antiferromagnetic"}, "notes_on_the_results": {"notes": ["The plasma frequency is 4.75 eV in the ab plane and 1.59 along c, with a root mean square of 3.98. On their own k-mesh, these sums have 0.52 states per eV and atom at the Fermi level.", "The resistivity times λ is 10.9 × 10⁻¹⁶ Ω m² in the ab plane and 81.0 along c, with a harmonic mean of 15.3."]}, "run_times": {"this_property": ["r²SCAN single point with band energies, 5 runs (12 atoms, 484 k-points, spin-polarised): from 53 s (bands at 57 k-points) to 82 s (bands at 320 k-points) on 16 vCPUs (AMD EPYC), summing to 5.9 min.", "BoltzTraP2, band interpolation and Boltzmann transport, 3 runs (12 atoms, 22 bands): from 8 s (57 irreducible k-points) to 13 s (126 irreducible k-points) on 4 vCPUs (Intel Xeon), summing to 31 s.", "Together these used 96 vCPU-minutes."]}}